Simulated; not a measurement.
{"formula": "Cs2BaV3F12", "space_group": "C2/m", "property": "band gap", "method": {"name": "HSE06, without phonons or spin–orbit coupling", "program": "dft", "known_error": "In our tests HSE06 and r²SCAN disagreed on which magnets are half-metals, as on Co₂MnSi and Co₂FeSi, and we have no test of one spin's gap against measurement."}, "notes": ["HSE06 exaggerates a metal's splitting of the spins, and can make a half-metal of one that really has no such gap, or no moments.", "The calculation keeps the crystal's symmetry, so it could miss a gap that needs orbitals or charges to order, or atoms to pair.", "The remaining notes are on the crystal's structure and ground state.", "r²SCAN+U can choose the wrong magnetic order, or give one to a crystal that really has none.", "With a U, an order of the d orbitals can distort a crystal far more than it really does."], "caution": "The crystal's structure or ground state is in some doubt; see the notes after the results.", "values": {"band_gap_eV": 0.0, "gap_of_one_spin_eV": 7.89, "sizes_of_the_largest_moments_within_atomic_spheres_μB": {"V": 1.9}}, "structure": {"cell": {"a": 13.165, "b": 7.563, "c": 7.318, "beta": 123.15}, "sites": [["Cs", "4i", 0.3734, 0, 0.1637], ["Ba", "2a", 0, 0, 0], ["V", "2c", 0, 0, 0.5], ["V", "4f", 0.25, 0.25, 0.5], ["F", "4i", 0.1233, 0, 0.7996], ["F", "4i", 0.3031, 0, 0.5311], ["F", "8j", 0.0807, 0.1817, 0.4289], ["F", "8j", 0.1768, 0.231, 0.1824]], "relaxed_in": "r²SCAN+U (U = 1 eV on V)", "starting_structure": "a calculated one from the Alexandria database"}, "ground_state": {"method": "r²SCAN+U", "program": "dft", "energy_above_hull_meV_per_atom": 12, "band_gap_eV": 0.0, "magnetic_order": "ferromagnetic", "kind_of_order_is_decided_in_this_method": false}, "notes_on_the_results": {"notes": ["The bands touch, cross or nearly do, so any gap is under 0.05 eV.", "The band edges aren't followed once the gap has closed, so how far the bands overlap or have crossed is unknown.", "It is a half-metal in HSE06: the minority spin has a gap of 7.89 eV, with the Fermi level about 6.0 eV above the gap's lower edge.", "In r²SCAN+U it is a half-metal too.", "The remaining notes are on the crystal's structure and ground state.", "The crystal's relaxation moved far from the starting structure.", "The crystal's relaxation began in space group R-3m with 18 atoms in the primitive cell, and didn't keep that symmetry.", "The magnetic order is undecided, since the lowest states are too close to rank with confidence.", "The ground state's Fermi level lies about 0.3 eV above a gap of about 0.5 eV, with 1 electron between them for every 18 atoms, and about 0.3 eV below a gap of about 1.2 eV, with 2 holes between them for every 18 atoms.", "The crystal comes out as a metal with its U, which suits insulators: a U favours moments, and an order of charges or orbitals that would open a gap can be missed."]}, "run_times": {"this_property": ["HSE06 single point with band energies, 2 runs (18 atoms, 48 k-points, bands at 7 k-points, spin-polarised): 43 s to 3.3 min each on 16 vCPUs.", "PBEsol+U single point, 2 runs (18 atoms, 2×2×2 k-mesh, spin-polarised): 11 to 15 s each on 4 vCPUs (Intel Xeon).", "PBEsol+U search for the lowest filling of the orbitals (18 atoms, 2×2×2 k-mesh, spin-polarised, light settings): 3.5 min on 4 vCPUs (Intel Xeon).", "Together these used 80 vCPU-minutes."]}}